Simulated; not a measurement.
{"reaction": "In(NMe2)3 → InH(NMe2)2 + MeN=CH2", "what": "β-Hydride elimination from NMe2 in tris(dimethylamido)indium, in the gas", "ligands": {"NMe2": "dimethylamido"}, "about": "Each species is calculated as one uncharged molecule in vacuum, in its lowest form found, whatever its form in a real solid, liquid or vapour. Molecules are chosen to fill series, and some have never been made.", "series": ["β-Hydride elimination from NMe2 in M(NMe2)3, in the gas", "β-Hydride elimination from X in InX3, in the gas", "β-Hydride elimination from NMe2 in In(NMe2)Z2, in the gas"], "method": {"program": "The DFT code, in Gaussian basis sets, with all electrons and scalar relativity (X2C).", "structures": "Shapes, conformers and spins were searched with the learned potential OrbMol-v2. The lowest few of each spin were then relaxed in PBE0-D3(BJ), which also gave the harmonic vibrations. That used x2c-TZVPPall on C and H, and the energies' basis on other atoms.", "energies": "Single points on those structures, each with a search for lower electronic states, in x2c-TZVPPall (quadruple zeta from K on) with added diffuse functions, and with no counterpoise correction. Open shells are unrestricted, and so is a singlet where that lowers it. Each species has the spin that is lowest in ωB97M-V, which is the main method. ωB97M(2) is a double hybrid.", "CCSD(T)": "On restricted Hartree–Fock orbitals, in x2c-TZVPPall, plus MP2's change on going to x2c-QZVPPall with added diffuse functions. Hf to Hg instead have cc-pwCVTZ-PP and cc-pwCVQZ-PP, with core potentials. The valence is correlated, with any shells just under it, and the rest is frozen. It isn't extrapolated to a complete basis.", "thermal_terms": "An ideal gas at 1 bar, of rigid rotors with PBE0-D3(BJ)'s unscaled harmonic vibrations. The entropy of modes under about 100 cm⁻¹ is damped by Grimme's formula. Only one conformer counts, so entropies and free energies of floppy molecules are rough. All the methods share these terms, and the spin–orbit shift.", "charges_and_bond_orders": "Intrinsic charges and spin populations come from the DFT code's own form of intrinsic atomic orbitals, and bond orders are Wiberg–Mayer indices in similar orbitals.", "spin_orbit_coupling": "Its shift is that of self-consistent two-component PBE0, in a triple-zeta basis with spin–orbit core potentials on heavy atoms. A light degenerate radical has its first-order lowering instead, and a free F, Cl or Br atom has its hydride's shift plus that lowering (an atom's from the DFT code's built-in PBE atom)."}, "check_against_measurements": "This kind of step is unchecked, as the check had no such case. On 16 measured enthalpies of reductive elimination (of H2, CH4, SiH4 or a halogen, mostly from groups 13 and 14), ωB97M-V is off by a mean of 11 kJ/mol (3.7%), and passes the marks that were set beforehand.", "check_of_the_search": "Of 139 random reactions that were searched again, with 2.5 times the effort and other random starts, 0 of 263 species and 2 of 32 saddles came out over 4 kJ/mol lower. The largest fall in a barrier was 41 kJ/mol (13%). The reaction enthalpies moved by a mean of 0.1 kJ/mol (0.04%). That leaves out 1 whose repeat hadn't ended.", "products_less_reactants": {"enthalpy_at_298_K_kJ_per_mol": {"ωB97M-V": 78.2, "PBE0-D3(BJ)": 87.7, "r²SCAN-D4": 81.6, "ωB97M(2)": 81.6, "CCSD(T)": 80.1}, "agreement": "The 5 values agree on its sign. They span 9 kJ/mol, or 12% of ωB97M-V's.", "its_parts_kJ_per_mol": {"ωB97M-V electronic energy": 96.3, "spin–orbit shift": -0.1, "PBE0-D3(BJ) zero-point energy": -18.0, "heating to 298 K": 0.0}, "PBE0-D3(BJ)_entropy_at_298_K_J_per_mol_K": 179, "ωB97M-V_Gibbs_energy_at_1_bar_kJ_per_mol": {"298 K": 25, "500 K": -14, "700 K": -53}, "D3(BJ)_dispersion's_part_of_PBE0's_value_kJ_per_mol": 13.8}, "barrier": {"path": "One step, in the reactant's spin, in which a hydrogen moves from the ligand's β carbon to the centre, through a four-membered ring. No other mechanism was searched, and one may be faster.", "search": "It's the lowest found in 32 tries with the learned potential OrbMol-v2, refined in PBE0-D3(BJ). Only the potential's own saddle, which lies close by, was followed downhill to both sides.", "check_against_measurements": "This reaction counts as unchecked, as the check had too few cases like it. A check on 9 measured activation energies (of β-hydride elimination from alkyls of B, Al and Ga, and of the decay of SiH4, Si2H6 and GeH4) missed its marks, as only 5 gave a saddle in PBE0. With ωB97M-V added for such saddles, 9 of the same cases give one, and ωB97M-V is off by a mean of 10 kJ/mol (6.3%), and most on Si2H6, whose saddle lies under its products. Its changes between like molecules are 83% off, and too few are clear for a verdict.", "from_the_separate_reactants_to_the_saddle_without_tunnelling": {"enthalpy_at_298_K_kJ_per_mol": {"ωB97M-V": 161.2, "PBE0-D3(BJ)": 155.6, "r²SCAN-D4": 140.5, "ωB97M(2)": 163.0, "CCSD(T)": 160.6}, "agreement": "The 5 values agree on its sign. They span 22 kJ/mol, or 14% of ωB97M-V's.", "its_parts_kJ_per_mol": {"ωB97M-V electronic energy": 178.2, "spin–orbit shift": 0.1, "PBE0-D3(BJ) zero-point energy": -15.1, "heating to 298 K": -2.0}, "PBE0-D3(BJ)_entropy_at_298_K_J_per_mol_K": -1, "ωB97M-V_Gibbs_energy_at_1_bar_kJ_per_mol": {"298 K": 161, "500 K": 160, "700 K": 159}, "D3(BJ)_dispersion's_part_of_PBE0's_value_kJ_per_mol": -1.9}, "saddle_in_PBE0-D3(BJ)": {"imaginary_wavenumber_cm⁻¹": 822, "breaking": [{"bond": "C–H", "length_Å": 1.633, "order": 0.35}, {"bond": "In–N", "length_Å": 2.27, "order": 0.42}], "forming": [{"bond": "In–H", "length_Å": 1.931, "order": 0.42}], "moving_hydrogen's_intrinsic_charge_e": -0.16, "centre's_intrinsic_charge_e": 1.0, "atoms_Å": "In 0.000 0.000 0.000; C -2.786 -0.647 -0.882; N -1.682 -1.141 -0.101; C -2.121 -1.847 1.076; H -3.405 -1.484 -1.235; H -3.456 0.027 -0.320; H -2.425 -0.113 -1.764; H -1.270 -2.240 1.639; H -2.744 -2.706 0.790; H -2.723 -1.232 1.766; C 2.237 -1.926 0.448; N 1.955 -0.529 0.215; C 2.845 0.328 0.958; H 3.259 -2.162 0.119; H 2.169 -2.222 1.508; H 1.558 -2.564 -0.122; H 3.883 0.155 0.642; H 2.810 0.163 2.048; H 2.618 1.380 0.777; C -0.497 2.253 -0.970; N -0.045 1.345 -1.828; C 1.268 1.595 -2.384; H -0.029 3.240 -0.887; H -1.560 2.241 -0.739; H -0.159 1.837 0.573; H 1.471 2.669 -2.478; H 2.069 1.141 -1.783; H 1.328 1.150 -3.379"}}, "rates": {"method": "Transition-state theory for this one path, with no tunnelling or recrossing. It's capped where the step or its reverse would outrun the collisions of hard spheres 5 Å across. It's the forward rate alone, in the high-pressure limit, so a small molecule at a reactor's pressure can be far slower, and a surface far faster. The rates aren't checked against measurements, and an error of 10 kJ/mol changes one 8-fold at 300 °C. The methods share their entropies, whose error can be tenfold too, and isn't in the spread.", "200 °C": {"log10_of_the_rate_per_s": {"ωB97M-V": -4.7, "PBE0-D3(BJ)": -4.1, "r²SCAN-D4": -2.4, "ωB97M(2)": -4.9, "CCSD(T)": -4.7}, "spread_across_methods_in_powers_of_ten": 2.5, "in_ωB97M-V": {"set_by": "the saddle", "ΔH_kJ_per_mol": 161, "log10_of_the_prefactor_of_exp(−ΔH/RT)_per_s": 13.0}}, "300 °C": {"log10_of_the_rate_per_s": {"ωB97M-V": -1.5, "PBE0-D3(BJ)": -1.0, "r²SCAN-D4": 0.4, "ωB97M(2)": -1.7, "CCSD(T)": -1.4}, "spread_across_methods_in_powers_of_ten": 2.0, "in_ωB97M-V": {"set_by": "the saddle", "ΔH_kJ_per_mol": 161, "log10_of_the_prefactor_of_exp(−ΔH/RT)_per_s": 13.2}}, "400 °C": {"log10_of_the_rate_per_s": {"ωB97M-V": 0.8, "PBE0-D3(BJ)": 1.2, "r²SCAN-D4": 2.4, "ωB97M(2)": 0.7, "CCSD(T)": 0.8}, "spread_across_methods_in_powers_of_ten": 1.7, "in_ωB97M-V": {"set_by": "the saddle", "ΔH_kJ_per_mol": 161, "log10_of_the_prefactor_of_exp(−ΔH/RT)_per_s": 13.3}}}, "species": [{"species": "In(NMe2)3", "name": "tris(dimethylamido)indium", "formula": "C6H18InN3", "spin": "singlet", "starts_relaxed": {"by the learned potential": 32, "by DFT, until clearly higher": 1}, "in_PBE0-D3(BJ)": {"bonds_to_the_centre": [{"ligand": "NMe2", "count": 3, "distances_Å": {"In–N": 2.021}, "bond_order": 0.87, "relaxed_force_constant_N_per_m": 252, "ligand's_intrinsic_charge_e": -0.35}], "angles_degrees": {"N–In–N": [120]}, "centre's_charge_e": {"intrinsic": 1.05, "Bader": 1.61}, "dipole_moment_D": 0.61, "highest_filled_level_eV": -5.65, "orbital_gap_eV": 4.82, "zero_point_energy_kJ_per_mol": 639.2, "entropy_at_298_K_J_per_mol_K": 523, "strongest_harmonic_infrared_bands_[cm⁻¹,km/mol]": [[1002, 359], [1242, 209], [2948, 750], [2982, 362], [3100, 131]], "atoms_Å": "In 0.000 0.000 0.000; C -2.950 -0.633 -0.400; N -1.736 -0.996 0.280; C -1.970 -1.857 1.408; H -3.485 -1.529 -0.749; H -3.651 -0.075 0.242; H -2.742 -0.019 -1.278; H -1.037 -2.119 1.909; H -2.451 -2.797 1.095; H -2.631 -1.398 2.161; C 1.824 -2.229 0.982; N 1.746 -0.865 0.533; C 2.930 -0.112 0.848; H 2.691 -2.739 0.536; H 1.933 -2.315 2.076; H 0.935 -2.792 0.691; H 3.818 -0.553 0.369; H 3.135 -0.078 1.930; H 2.849 0.919 0.499; C -1.065 2.628 -1.130; N 0.019 1.682 -1.119; C 1.229 2.224 -1.675; H -0.836 3.541 -0.557; H -1.301 2.947 -2.156; H -1.973 2.196 -0.705; H 1.068 2.561 -2.710; H 1.608 3.093 -1.113; H 2.022 1.474 -1.701"}}, {"species": "InH(NMe2)2", "name": "bis(dimethylamido)hydridoindium", "formula": "C4H13InN2", "spin": "singlet", "starts_relaxed": {"by the learned potential": 32, "by DFT, until clearly higher": 1}, "in_PBE0-D3(BJ)": {"bonds_to_the_centre": [{"ligand": "H", "count": 1, "distances_Å": {"In–H": 1.708}, "bond_order": 0.92, "relaxed_force_constant_N_per_m": 198, "ligand's_intrinsic_charge_e": -0.17}, {"ligand": "NMe2", "count": 2, "distances_Å": {"In–N": 2.018}, "bond_order": 0.92, "relaxed_force_constant_N_per_m": 289, "ligand's_intrinsic_charge_e": -0.34}], "angles_degrees": {"H–In–N": [120], "N–In–N": [119]}, "centre's_charge_e": {"intrinsic": 0.86, "Bader": 1.41}, "dipole_moment_D": 0.12, "highest_filled_level_eV": -5.61, "orbital_gap_eV": 4.89, "zero_point_energy_kJ_per_mol": 442.0, "entropy_at_298_K_J_per_mol_K": 442, "strongest_harmonic_infrared_bands_[cm⁻¹,km/mol]": [[440, 142], [1005, 196], [1241, 144], [2955, 578], [2981, 244]], "atoms_Å": "In 0.000 0.000 0.000; H -1.630 0.472 -0.196; C 1.816 -1.865 1.678; N 0.530 -1.254 1.490; C -0.388 -1.580 2.549; H 1.723 -2.956 1.794; H 2.471 -1.689 0.824; H 2.331 -1.493 2.578; H -1.370 -1.136 2.374; H -0.035 -1.223 3.530; H -0.529 -2.668 2.639; C 2.842 0.522 -1.115; N 1.422 0.688 -1.256; C 1.072 1.371 -2.472; H 3.100 0.087 -0.150; H 3.363 1.490 -1.183; H 3.269 -0.123 -1.899; H -0.008 1.518 -2.548; H 1.545 2.364 -2.529; H 1.392 0.815 -3.368"}}, {"species": "MeN=CH2", "name": "N-methylmethanimine", "formula": "C2H5N", "smiles": "C=NC", "spin": "singlet"}], "run_times": ["search over shapes, conformers and spins, with the learned potential OrbMol-v2, 3 runs (8 to 28 atoms): 23 to 223 s each on 4 vCPUs (AMD EPYC).", "PBE0-D3(BJ) relaxations and vibrations, in the DFT code (28 atoms): 216 s on 16 vCPUs (AMD EPYC).", "single points in four functionals, with PBE0's charges and bond orders, in the DFT code, 2 runs (28 atoms): 151 to 156 s each on 16 vCPUs (AMD EPYC).", "PBE0-D3(BJ) relaxations and vibrations, in the DFT code (20 atoms): 197 s on 8 vCPUs (AMD EPYC).", "single points in four functionals, with PBE0's charges and bond orders, in the DFT code (20 atoms): 120 s on 8 vCPUs (AMD EPYC).", "PBE0-D3(BJ) relaxations and vibrations, in the DFT code (8 atoms): 34 s on 4 vCPUs (AMD EPYC).", "single points in four functionals, with PBE0's charges and bond orders, in the DFT code (8 atoms): 23 s on 4 vCPUs (AMD EPYC).", "PBE0 single points without and with spin–orbit coupling, in the DFT code, 3 runs (20 to 28 atoms): 19 to 27 s each on 8 vCPUs (AMD EPYC).", "CCSD(T) in a triple-zeta basis, and MP2 in a quadruple-zeta one, in the DFT code (28 atoms): 35 s on one H200.", "CCSD(T) in a triple-zeta basis, and MP2 in a quadruple-zeta one, in the DFT code (20 atoms): 344 s on 16 vCPUs (AMD EPYC).", "PBE0 single points without and with spin–orbit coupling, in the DFT code (8 atoms): 4 s on 4 vCPUs (AMD EPYC).", "CCSD(T) in a triple-zeta basis, and MP2 in a quadruple-zeta one, in the DFT code (8 atoms): 6 s on 8 vCPUs (AMD EPYC).", "search for the saddle point, with the learned potential OrbMol-v2 (28 atoms): 695 s on 4 vCPUs (AMD EPYC).", "PBE0-D3(BJ) saddle search and vibrations, in the DFT code (28 atoms): 184 s on 16 vCPUs (AMD EPYC).", "CCSD(T) in a triple-zeta basis, and MP2 in a quadruple-zeta one, in the DFT code (28 atoms): 40 s on one H100."]}